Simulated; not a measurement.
{"formula": "Al4CO4", "space_group": "Cmc2_1", "property": "point defect", "of": {"defect": "Mg on Al's site", "site": ["Al", "4a", 0, 0.0619, 0]}, "method": {"name": "r²SCAN supercell at one k-point, searched from several starting structures in PBEsol, corrected for its size, and set against HSE06's band edges", "program": "VASP 6.6.1, with our DFT code for the band edges and the permittivity, and pydefect 0.10.1 for the correction", "known_error": "Twenty-four acceptors' levels were 0.26 eV from measured ones on average, and mostly too deep, and localised holes were up to 0.8 eV too deep; formation energies were 0.5 eV off for Schottky and Frenkel pairs, nearly all in halides, and a like calculation of neutral oxygen vacancies was 0.8 eV off."}, "notes": ["O₂ is taken as no richer than at 1000 K and 1 bar, and all else is at 0 K.", "The remaining notes are on the crystal's structure and ground state.", "The gap in r²SCAN is typically 20 to 30% too narrow, by our tests."], "caution": "Some of these results are doubtful; see the notes after them.", "values": {"host_band_gap_eV": 5.18, "stable_charges": [0, -1], "further_charges_may_be_stable": true, "transition_levels": [{"charges": "0/-1", "above_valence_band_eV": 2.6, "below_conduction_band_eV": 2.58, "kind": "hole localised at the defect"}], "formation_energy_with_fermi_level_at_valence_band_top_eV": {"+1": 3.02, "0": 2.6, "-1": 5.21}, "formation_energy_with_fermi_level_in_mid_gap_eV": 2.6, "growth_for_these_energies": {"favours_the_defect": "most", "chemical_potentials_from_elements_at_0_K_eV": {"Mg": -0.97, "Al": -0.39}, "in_equilibrium_with": ["elemental C", "solid Al₄C₃ from the Materials Project", "solid MgAl₂O₄ from the Materials Project"]}, "unpaired_electrons": {"0": 1, "-1": 0}, "capture_of_a_carrier": {"charge_before": 0, "captures": "electron", "zero_phonon_line_eV": 2.58, "relaxation_energy_eV": 0.88, "mean_phonon_energy_meV": 78, "huang_rhys_factor": 11.2, "classical_barrier_to_nonradiative_capture_eV": 0.83, "emission_peak_if_radiative_eV": 1.7, "emission_width_at_300_K_eV": 0.65}}, "structure": {"cell": {"a": 5.738, "b": 8.539, "c": 9.095}, "sites": [["Al", "4a", 0, 0.0619, 0], ["Al", "4a", 0, 0.3986, 0.0804], ["Al", "8b", 0.2288, 0.3359, 0.7904], ["C", "4a", 0, 0.1952, 0.1747], ["O", "4a", 0, 0.1952, 0.8448], ["O", "4a", 0, 0.4418, 0.7008], ["O", "8b", 0.2449, 0.0652, 0.4661]], "relaxed_in": "r²SCAN", "starting_structure": "a measured one from the Crystallography Open Database"}, "ground_state": {"method": "r²SCAN", "program": "our DFT code", "energy_above_hull_meV_per_atom": 0, "magnetic_order": "none"}, "notes_on_the_results": {"notes": ["Charges from +1 to −1 were calculated, in a supercell of 72 atoms whose images lie 10.3 Å apart. There, at one mean-value k-point, away from Γ, VASP relaxed ten defect structures with PBEsol, and then, with r²SCAN, the best at each charge that the defect held. A relaxation stops, often at its first step in the second functional, once it is predicted to gain under 4 meV more in the first or 8 meV in the second, and that gain is counted. One that runs out of steps may have up to 50 meV left. The size correction (after Kumagai and Oba) uses a static permittivity of 5.7 to 6.3 by axis. Of three sites it is on the one that is lowest at a charge of −1, by 0.02 and 0.20 eV in PBEsol. Its other charges were started only there, and on another site its levels may differ.", "Aligned by the mean electrostatic potential, HSE06's valence-band top lies 0.62 eV below r²SCAN's, and its conduction-band bottom 0.22 eV above r²SCAN's, whose gap is 4.35 eV with the supercell's settings. Unless it is said below, a deep level stays put while those edges move, so its depth changes by that edge's shift.", "At the level (0/−1) the hole is localised on a single C (one with 3 Al and 1 Mg neighbours). Its energy is taken from the orbital that it empties, in the distorted cell with that orbital filled, since r²SCAN would spread it out, and moves with the valence-band top from r²SCAN to HSE06. It isn't known whether the defect can turn positive, since no starting structure put a second hole into the first one's distortion.", "At a charge of −1, it has 3 O at 1.93 to 1.96 Å and 1 C at 2.12 Å, where Al had 3 O at 1.81 Å and 1 C at 1.96 Å. At a charge of 0 the defect has the localised hole. 63% of its orbital is on one C, with 9% on one Mg and 7% on one O nearby. The C's 3 bonds to Al, of 1.86 to 1.89 Å, lengthen by 0.06 Å, and its bond to Mg, of 2.12 Å, lengthens by 0.14 Å.", "At a charge of +1 it or the atoms near it can rearrange, but the best such structure that was found misses being stable by 0.41 eV where it comes nearest: it has 3 O at 1.87 to 1.91 Å, where Al had 3 O at 1.81 Å and 1 C at 1.96 Å, and one C atom has moved 1.0 Å away from the defect's site.", "At a charge of 0 the defect can capture an electron from the conduction-band bottom, which frees 2.58 eV. The atoms then move, by 1.3 amu^½ Å in mass-weighted distance, and give 0.88 eV to phonons, so the emission peaks at 1.70 eV. Of that relaxation, 0.28 eV is the correction for the cell's size, mostly for the ions' polarisation beyond it. The motion and its forces are only those within the cell. By the forces that set off that motion, the phonons' mean energy is 78 meV, and so the Huang–Rhys factor is 11. That makes the band 0.62 eV wide at half its height in the cold, and 0.65 eV at 300 K. The two states' parabolas cross 0.83 eV up, which is the classical barrier to capture without light. Any error in HSE06's gap passes into these energies. Stiff modes rule the phonons' mean energy, so the Huang–Rhys factor is a lower bound. In our tests in GaN, this method's emission peaks were 0.15 to 0.9 eV too low.", "By this method a hole also traps itself in the perfect crystal, by 0.84 eV, so no more than the rest of its depth binds it to the defect.", "Only the nearest neighbours are listed, so longer bonds may be left out. HSE06 often makes so wide a gap too narrow, by a few tenths of an eV or, in the widest, by over 2 eV, so levels may lie further from one edge or both than is given, and one just inside the true gap may be missed. The edges' error also passes into the formation energies of charged states, and of those with a shallow or localised carrier."]}, "run_times": {"this_property": ["Our DFT code, r²SCAN single point (18 atoms, 48 k-points): 21 s on 4 vCPUs (Intel Xeon).", "Our DFT code, HSE06 single point with band energies (18 atoms, 32 k-points, bands at 2 k-points): 55 s on 16 vCPUs (Intel Xeon).", "Our DFT code, r²SCAN single point with band energies (18 atoms, 108 k-points, bands at 4 k-points): 9 s on 4 vCPUs (AMD EPYC).", "Our DFT code, r²SCAN DFPT Γ-point phonons, permittivity and Born charges with their ground state (18 atoms, 48 k-points, further k-points of its own for the field's response): 18 s on 16 vCPUs (AMD EPYC).", "pydefect, finite-size charge corrections, 16 runs: 2 to 3 s each on 4 vCPUs (AMD EPYC), summing to 46 s.", "Its runs, timed or not, include those on the perfect crystal, and any on an element, but not those behind its hull of competing phases."]}}